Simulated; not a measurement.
{"formula": "KBaScF6", "space_group": "P-31c", "property": "refractive index and optical absorption", "method": {"name": "r²SCAN by independent particles, moved to HSE06's gap, without excitons, local fields, phonons or spin–orbit coupling", "program": "dft", "known_error": "In our tests on 54 crystals with direct gaps over 1.2 eV, it missed the refractive index measured below the gap by 3% on average, while Abbe numbers were about a quarter too high, and absorption near the edge was often only half the measured."}, "notes": ["The onsets rest on HSE06's gap, which is too narrow in such halides, and leave out excitons, which lower a real edge and so take back part of that error. In our tests on five, that gap lay from 1.5 eV under the measured edge of absorption to 0.3 above it.", "The remaining notes are on the crystal's structure and ground state.", "The gap of a halide in r²SCAN is typically 25 to 35% too narrow, by our tests."], "values": {"refractive_index_at_long_wavelengths": 1.43, "electronic_permittivity": 2.05, "refractive_index_at_589_nm": 1.44, "refractive_index_at_589_nm_by_polarisation": {"across c": 1.44, "along c": 1.43}, "birefringence_at_long_wavelengths": 0.013, "birefringence_at_589_nm": 0.013, "abbe_number": 84, "onset_of_direct_absorption_at_1_per_μm_eV": 9.18, "onset_above_band_gap_eV": 0.37, "onset_of_direct_absorption_at_10_per_μm_eV": 9.29, "direct_absorption_at_589_nm_per_μm": 0, "efficiency_of_an_ideal_solar_cell_0.5_μm_thick_by_direct_absorption_percent": 0.0}, "structure": {"cell": {"a": 6.17, "c": 10.209}, "sites": [["K", "2c", "1/3", "2/3", 0.25], ["Ba", "2b", 0, 0, 0], ["Sc", "2d", "2/3", "1/3", 0.25], ["F", "12i", 0.0698, 0.3871, 0.6388]], "relaxed_in": "r²SCAN", "starting_structure": "a calculated one from the Alexandria database"}, "ground_state": {"method": "r²SCAN", "program": "dft", "energy_above_hull_meV_per_atom": 69, "magnetic_order": "none"}, "notes_on_the_results": {"notes": ["Every transition is moved up by 1.38 eV, which makes the least direct gap 8.81 eV, as in HSE06. That is also its band gap.", "The transition across r²SCAN's least direct gap, at Γ, is weak: its Kane energy 2|p|²/m is 0.11 eV, as a mean over polarisations (0.00 across c and 0.34 along c). The first transition at that point whose mean Kane energy is 1 eV or more lies 0.38 eV higher.", "Direct absorption that is under 1 per μm, but can still matter in a thick piece, begins at the least direct gap of 8.81 eV.", "The polarisations' onsets lie close together: their spread, from where one reaches 1 per μm to where all do, is 0.04 eV.", "Up to 16 eV, the mean ε₂, smoothed by 0.1 eV, has peaks of 3.5 at 9.7 eV, 3.0 at 11.8 eV, 2.4 at 12.5 eV and 1.2 at 14.3 eV."]}, "run_times": {"this_property": ["HSE06 single point with band energies (18 atoms, 18 k-points, bands at 3 k-points): 26 s on 16 vCPUs (Intel Xeon).", "r²SCAN single point with independent-particle optics (18 atoms, 75 k-points, 168 bands, k·p interpolation between the k-points): 2.2 min on 4 vCPUs (Intel Xeon).", "r²SCAN single point with independent-particle optics (18 atoms, 75 k-points, 1 k-point for the optics, 68 empty bands): 27 s on 4 vCPUs (Intel Xeon).", "Together these used 17 vCPU-minutes."]}}